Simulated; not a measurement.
{"formula": "Sc4Zr2In3N3", "space_group": "C2/c", "property": "Bader charges", "method": {"name": "r²SCAN, with Bader's analysis of the density", "program": "our DFT code", "known_error": "In our tests on over 100 crystals, our DFT code's and VASP's mean charges of an element differed by 0.01 e in the median, and by about 0.3 e at most, in perchlorates, where our DFT code's match a calculation with all the electrons."}, "notes": ["A Bader charge is not an oxidation state: in a salt it's usually smaller, and in an alloy it also counts how the atoms share the space.", "Our own script averages the atoms' charges, and gives any maximum of the density on a bond between two like atoms of a non-metal or metalloid to those atoms.", "Electrons between the atoms, as in an electride, count as an atom's unless the density has a maximum there."], "structure": {"cell": {"a": 9.846, "b": 5.69, "c": 15.169, "beta": 102.52}, "sites": [["Sc", "8f", 0.1101, 0.0818, 0.0807], ["Sc", "8f", 0.2224, 0.0844, 0.4193], ["Zr", "8f", 0.0568, 0.4161, 0.9193], ["In", "4e", 0, 0.9149, 0.25], ["In", "8f", 0.1658, 0.4173, 0.2497], ["N", "4c", 0.25, 0.25, 0], ["N", "8f", 0.0837, 0.2488, 0.5]], "relaxed_in": "r²SCAN", "starting_structure": "a calculated one from the Open Quantum Materials Database"}, "values": {"mean_charges_e": {"Sc": 1.57, "Zr": 1.5, "In": -1.08, "N": -2.02}, "mean_basin_volumes_Å3": {"Sc": 11.0, "Zr": 15.4, "In": 30.2, "N": 14.1}}, "ground_state": {"method": "r²SCAN", "program": "our DFT code", "energy_above_hull_meV_per_atom": 30, "magnetic_order": "none"}, "run_times": {"this_property": ["Our DFT code, r²SCAN single point with Bader charges (24 atoms, 225 k-points): 30 s on 16 vCPUs (AMD EPYC)."]}}